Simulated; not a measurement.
{"material": "amorphous HfO₂ on SiGe", "family": "amorphous oxides melted in DFT on cubic channels", "design": {"channel": "SiGe", "host": "Hf", "guest": null, "share": 0.1, "nitrogen": 0}, "what": "one periodic stack of amorphous HfO₂ and SiGe(001), with two interfaces", "formula": "Hf38Ge44O92Si44", "method": "A stack is periodic, with two abrupt interfaces on SiGe(001), and has no native oxide, interlayer, hydrogen or fixed charge. The insulator has just enough extra anions to take the electrons of the faces' cut bonds. The channel is an unstrained, ordered cell of eight atoms, and not a random alloy. The insulator was first melted and quenched between the faces by the learned potential PET-MAD. It was melted again by Langevin dynamics in r²SCAN (420 eV, Γ point, steps of 3 fs, every mass set to 25 u), for 3.6 ps at 4500 K, and cooled over 8.1 ps. The channel was held as the potential had left it, and its outer three planes were freed below 1100 K. Then r²SCAN relaxed it for up to about eight steps at one k-point, with the channel's inner planes held, and lined up the two sides by the potentials at their atoms. The insulator's edges are medians over 6 cells of the glass alone, which PET-MAD quenched and r²SCAN relaxed. They are from PBE0 with 1/ε∞ of exact exchange, in one snapshot of PET-MAD's zero-point and 300 K vibrations. The channel's edges are HSE06's at r²SCAN's lattice, with the valence edge raised as spin–orbit coupling raises r²SCAN's. The code is our DFT code, but for the channel's lattice and spin–orbit shift and the glass's ε∞, which are VASP's.", "check_against_measurements": {"summary": "This method failed its check, on eight pairs whose measured values were already known, all by internal photoemission in one group. The insulator's conduction edge over the channel's valence edge was 0.46 eV off about its mean miss (root mean square), where 0.35 was asked. The same stacks gave about 0.6 without the DFT melt, and one value for every pair would give 0.22. The edge lay 0.4 eV too low on silicon, on average, with ZrO₂'s 0.9 eV too low, and 0.4 eV too high on Ge and GaAs. Barriers for holes weren't scored. The channel's gap, which the barrier for electrons subtracts, is unchecked, as are the density, the permittivity and the bonds.", "properties": {}}, "caveats": ["The channel's faces keep much of the shape that the potential gave them. In trials, about three quarters of silicon's bonds to the insulator outlasted the DFT melt, and a third of Ge's and GaAs's. A silica-rich glass may melt only in part, as half or more of a silica layer's bonds outlasted it too.", "A stack has a gap if r²SCAN gives it over 0.3 eV at its one k-point. The others are averaged in, and the mean is unsound if they are the majority.", "By our own rule, a cell is partly crystallised if its cations' strongest Bragg peak is over half a perfect crystal's. Glassy ones have 0.15 to 0.4 of it, and some lie between.", "The hybrid's gaps of these glasses can miss those of real films by about 2 eV either way. Silica's is 9.9 eV against a measured 8.9 (Afanas'ev and Stesmans, 2000)."], "this_stack": {"electron_barrier_ev": 1.915, "hole_barrier_ev": 3.437, "r2scan_gap_at_one_k_point_ev": 1.118}, "mean_of_all_stacks": {"electron_barrier_ev": 1.958, "hole_barrier_ev": 3.394, "percent_with_a_gap": 100.0}, "partly_crystallised": false, "strongest_bragg_peak_of_the_cations": 0.304, "mean_atom_of_the_channel_faces": {"bonds_to_insulator_anions": 2.062, "bonds_to_insulator_cations": 0.0, "bonds_along_the_face": 0.0, "share_with_under_four_bonds": 0.0}, "largest_force_left_ev_angstrom": 0.067, "without_the_dft_melt": {"electron_barrier_ev": 1.466, "hole_barrier_ev": 3.884}, "share_of_face_bonds_that_outlasted_the_dft_melt": 0.73, "share_of_insulator_bonds_that_outlasted_it": 0.15, "oxygen_oxygen_bonds": 0, "structure_from_learned_potential": {"lattice_angstrom": [[11.106, 0.0, 0.0], [0.0, 11.106, 0.0], [0.0, 0.0, 31.053]], "sites_fractional": [["Si", 0.0414, 0.0122, 0.4503], ["Ge", 0.2414, 0.2333, 0.4452], ["Si", 0.9677, 0.491, 0.4532], ["Ge", 0.2587, 0.7843, 0.4446], ["Si", 0.4705, 0.9957, 0.4467], ["Ge", 0.7588, 0.2826, 0.4476], ["Si", 0.5298, 0.519, 0.4456], ["Ge", 0.7401, 0.7261, 0.45], ["Si", 0.1131, 0.3823, 0.4085], ["Ge", 0.3814, 0.1299, 0.3966], ["Si", 0.1228, 0.8849, 0.3969], ["Ge", 0.3832, 0.6314, 0.4059], ["Si", 0.6279, 0.3867, 0.3976], ["Ge", 0.8871, 0.1277, 0.4104], ["Si", 0.6199, 0.8777, 0.4091], ["Ge", 0.8786, 0.623, 0.4009], ["Si", 0.0034, 0.2515, 0.3605], ["Ge", 0.2504, 0.005, 0.3543], ["Si", 0.0024, 0.7501, 0.3574], ["Ge", 0.2468, 0.5031, 0.3621], ["Si", 0.5082, 0.2556, 0.3561], ["Ge", 0.7501, 0.0034, 0.3633], ["Si", 0.5054, 0.7544, 0.3596], ["Ge", 0.7526, 0.5061, 0.3546], ["Si", 0.1223, 0.125, 0.3129], ["Ge", 0.3778, 0.375, 0.3129], ["Si", 0.1223, 0.625, 0.3129], ["Ge", 0.3778, 0.875, 0.3129], ["Si", 0.6223, 0.125, 0.3129], ["Ge", 0.8778, 0.375, 0.3129], ["Si", 0.6223, 0.625, 0.3129], ["Ge", 0.8778, 0.875, 0.3129], ["Si", 0.0027, 0.0, 0.2682], ["Ge", 0.2472, 0.25, 0.2682], ["Si", 0.0027, 0.5, 0.2682], ["Ge", 0.2472, 0.75, 0.2682], ["Si", 0.5027, 0.0, 0.2682], ["Ge", 0.7472, 0.25, 0.2682], ["Si", 0.5027, 0.5, 0.2682], ["Ge", 0.7472, 0.75, 0.2682], ["Si", 0.1223, 0.375, 0.2235], ["Ge", 0.3778, 0.125, 0.2235], ["Si", 0.1223, 0.875, 0.2235], ["Ge", 0.3778, 0.625, 0.2235], ["Si", 0.6223, 0.375, 0.2235], ["Ge", 0.8778, 0.125, 0.2235], ["Si", 0.6223, 0.875, 0.2235], ["Ge", 0.8778, 0.625, 0.2235], ["Si", 0.0027, 0.25, 0.1788], ["Ge", 0.2472, 0.0, 0.1788], ["Si", 0.0027, 0.75, 0.1788], ["Ge", 0.2472, 0.5, 0.1788], ["Si", 0.5027, 0.25, 0.1788], ["Ge", 0.7472, 0.0, 0.1788], ["Si", 0.5027, 0.75, 0.1788], ["Ge", 0.7472, 0.5, 0.1788], ["Si", 0.1223, 0.125, 0.1341], ["Ge", 0.3778, 0.375, 0.1341], ["Si", 0.1223, 0.625, 0.1341], ["Ge", 0.3778, 0.875, 0.1341], ["Si", 0.6223, 0.125, 0.1341], ["Ge", 0.8778, 0.375, 0.1341], ["Si", 0.6223, 0.625, 0.1341], ["Ge", 0.8778, 0.875, 0.1341], ["Si", 0.0031, 0.9986, 0.0863], ["Ge", 0.246, 0.2516, 0.0875], ["Si", 0.0045, 0.5, 0.0917], ["Ge", 0.2532, 0.7411, 0.0876], ["Si", 0.5085, 0.9948, 0.0901], ["Ge", 0.7522, 0.2454, 0.09], ["Si", 0.5009, 0.5017, 0.0877], ["Ge", 0.7493, 0.7486, 0.0872], ["Si", 0.1156, 0.3807, 0.0432], ["Ge", 0.3905, 0.1271, 0.0486], ["Si", 0.1253, 0.8632, 0.0441], ["Ge", 0.3882, 0.629, 0.0362], ["Si", 0.6275, 0.3739, 0.0482], ["Ge", 0.8831, 0.1308, 0.0406], ["Si", 0.6211, 0.8738, 0.0405], ["Ge", 0.908, 0.6442, 0.0476], ["Si", 0.9705, 0.2906, 0.9965], ["Ge", 0.274, 0.9843, 0.0081], ["Si", 0.0619, 0.7607, 0.9808], ["Ge", 0.2243, 0.5185, 0.9939], ["Si", 0.5258, 0.2343, 0.0038], ["Ge", 0.7294, 0.0256, 0.9977], ["Si", 0.4843, 0.7824, 0.9884], ["Ge", 0.7756, 0.4996, 0.0133], ["O", 0.4621, 0.5851, 0.6362], ["O", 0.8824, 0.5131, 0.7016], ["Hf", 0.9953, 0.1848, 0.7265], ["Hf", 0.05, 0.5113, 0.737], ["O", 0.4574, 0.6341, 0.7703], ["O", 0.2947, 0.3786, 0.8531], ["Hf", 0.5878, 0.4669, 0.6194], ["O", 0.3853, 0.8459, 0.8099], ["O", 0.8631, 0.3847, 0.986], ["O", 0.7885, 0.9781, 0.9481], ["O", 0.0989, 0.8426, 0.937], ["O", 0.9876, 0.5347, 0.6168], ["Hf", 0.3382, 0.5013, 0.8015], ["Hf", 0.9012, 0.8657, 0.9194], ["O", 0.3672, 0.3048, 0.7676], ["O", 0.5443, 0.469, 0.9039], ["O", 0.3141, 0.2444, 0.496], ["O", 0.3519, 0.9147, 0.4632], ["Hf", 0.2118, 0.8871, 0.5956], ["O", 0.2274, 0.1927, 0.8892], ["Hf", 0.6577, 0.6176, 0.9132], ["O", 0.5648, 0.9444, 0.873], ["O", 0.867, 0.8125, 0.7476], ["O", 0.3564, 0.804, 0.7007], ["Hf", 0.6451, 0.3465, 0.8558], ["O", 0.623, 0.7862, 0.708], ["Hf", 0.2548, 0.3129, 0.7084], ["O", 0.2691, 0.2843, 0.6344], ["O", 0.1311, 0.889, 0.6593], ["O", 0.2938, 0.4841, 0.6961], ["Hf", 0.9326, 0.746, 0.8085], ["O", 0.5875, 0.1009, 0.6368], ["Hf", 0.6825, 0.843, 0.8431], ["Hf", 0.4036, 0.8063, 0.8781], ["O", 0.3364, 0.9013, 0.5526], ["O", 0.6178, 0.304, 0.7293], ["O", 0.6625, 0.2537, 0.4913], ["O", 0.5157, 0.4469, 0.8217], ["Hf", 0.5009, 0.2845, 0.5158], ["O", 0.4671, 0.4285, 0.4788], ["O", 0.03, 0.2675, 0.949], ["Hf", 0.4896, 0.8214, 0.7487], ["O", 0.8414, 0.9363, 0.8278], ["O", 0.1356, 0.1346, 0.6827], ["O", 0.6842, 0.5614, 0.7374], ["O", 0.245, 0.4384, 0.9401], ["Hf", 0.7737, 0.3996, 0.7397], ["Hf", 0.1414, 0.1707, 0.6197], ["O", 0.5549, 0.6998, 0.8536], ["O", 0.3135, 0.6897, 0.9117], ["O", 0.7075, 0.5953, 0.6397], ["O", 0.7559, 0.6941, 0.812], ["O", 0.245, 0.6169, 0.8347], ["O", 0.1713, 0.9662, 0.7408], ["O", 0.3128, 0.0244, 0.6315], ["O", 0.8701, 0.3894, 0.4674], ["O", 0.1893, 0.4488, 0.7703], ["Hf", 0.4047, 0.3694, 0.9132], ["O", 0.4104, 0.1636, 0.5625], ["O", 0.1497, 0.2185, 0.7583], ["O", 0.815, 0.2566, 0.8559], ["O", 0.1225, 0.6286, 0.9664], ["Hf", 0.0305, 0.855, 0.7147], ["O", 0.2034, 0.8464, 0.8633], ["O", 0.8474, 0.2626, 0.6972], ["O", 0.7614, 0.49, 0.8756], ["O", 0.0505, 0.7908, 0.575], ["Hf", 0.6166, 0.583, 0.7979], ["Hf", 0.2193, 0.9203, 0.8029], ["O", 0.0425, 0.2811, 0.8445], ["O", 0.8266, 0.7527, 0.4962], ["O", 0.9939, 0.2596, 0.6133], ["Hf", 0.0045, 0.7565, 0.5115], ["O", 0.9859, 0.0238, 0.8956], ["O", 0.9178, 0.7618, 0.9709], ["O", 0.9382, 0.3613, 0.7689], ["O", 0.8931, 0.12, 0.7794], ["O", 0.1217, 0.063, 0.8284], ["O", 0.3771, 0.8806, 0.9809], ["O", 0.7454, 0.3551, 0.633], ["O", 0.4398, 0.3056, 0.9702], ["O", 0.9855, 0.7488, 0.8696], ["O", 0.1571, 0.0968, 0.4681], ["O", 0.9665, 0.5726, 0.7946], ["O", 0.1628, 0.0549, 0.5682], ["Hf", 0.1514, 0.6689, 0.8866], ["O", 0.6266, 0.615, 0.4651], ["Hf", 0.7852, 0.9832, 0.7553], ["O", 0.1751, 0.7572, 0.4911], ["O", 0.6665, 0.0862, 0.7244], ["Hf", 0.7568, 0.6787, 0.6905], ["Hf", 0.3291, 0.6405, 0.6693], ["O", 0.7048, 0.5729, 0.9695], ["Hf", 0.0428, 0.6921, 0.6331], ["O", 0.5816, 0.1836, 0.8141], ["Hf", 0.2252, 0.2303, 0.8163], ["Hf", 0.5003, 0.1705, 0.7556], ["Hf", 0.2932, 0.9923, 0.6954], ["Hf", 0.1228, 0.3419, 0.9033], ["O", 0.6186, 0.139, 0.9813], ["O", 0.5429, 0.3896, 0.5645], ["O", 0.3779, 0.1705, 0.6974], ["O", 0.632, 0.9013, 0.7836], ["Hf", 0.9203, 0.3922, 0.6459], ["O", 0.5232, 0.3231, 0.6519], ["O", 0.3509, 0.0976, 0.8106], ["O", 0.4838, 0.076, 0.4904], ["O", 0.7589, 0.768, 0.8973], ["O", 0.9959, 0.9282, 0.4886], ["O", 0.7354, 0.4251, 0.8021], ["O", 0.0433, 0.4945, 0.8793], ["Hf", 0.1742, 0.0084, 0.9056], ["Hf", 0.43, 0.179, 0.6263], ["O", 0.0685, 0.3633, 0.6952], ["O", 0.0862, 0.8037, 0.7808], ["Hf", 0.913, 0.4259, 0.8352], ["O", 0.0978, 0.6615, 0.7006], ["O", 0.9299, 0.0118, 0.7108], ["Hf", 0.3113, 0.0541, 0.5221], ["O", 0.0095, 0.5788, 0.4912], ["O", 0.2006, 0.056, 0.9648], ["O", 0.2288, 0.7034, 0.6211], ["O", 0.5181, 0.2401, 0.8904], ["O", 0.5313, 0.7439, 0.9401], ["Hf", 0.6712, 0.218, 0.6723], ["O", 0.4341, 0.9943, 0.7395], ["Hf", 0.9357, 0.1182, 0.8427], ["O", 0.9082, 0.7691, 0.6665], ["O", 0.3559, 0.9841, 0.8938], ["Hf", 0.4729, 0.0902, 0.8596]]}, "structure_after_r2scan_melt": {"lattice_angstrom": [[11.106, 0.0, 0.0], [0.0, 11.106, 0.0], [0.0, 0.0, 31.053]], "sites_fractional": [["Si", 0.0413, 0.002, 0.4519], ["Ge", 0.2182, 0.239, 0.4516], ["Si", 0.9703, 0.4993, 0.4454], ["Ge", 0.2776, 0.7714, 0.4496], ["Si", 0.4757, 0.9869, 0.4498], ["Ge", 0.7745, 0.2799, 0.4489], ["Si", 0.5434, 0.5107, 0.4495], ["Ge", 0.7242, 0.7427, 0.4414], ["Si", 0.1107, 0.3795, 0.405], ["Ge", 0.3791, 0.1383, 0.4084], ["Si", 0.1352, 0.8767, 0.401], ["Ge", 0.3866, 0.6129, 0.4094], ["Si", 0.6302, 0.3766, 0.4005], ["Ge", 0.8876, 0.1183, 0.4108], ["Si", 0.6108, 0.8863, 0.4023], ["Ge", 0.8747, 0.635, 0.3986], ["Si", 0.999, 0.2484, 0.3601], ["Ge", 0.2563, 0.0104, 0.359], ["Si", 0.0089, 0.7555, 0.3563], ["Ge", 0.245, 0.4964, 0.3604], ["Si", 0.5044, 0.2521, 0.3585], ["Ge", 0.7486, 0.0053, 0.3608], ["Si", 0.4972, 0.7505, 0.3593], ["Ge", 0.749, 0.5038, 0.356], ["Si", 0.1223, 0.125, 0.3129], ["Ge", 0.3778, 0.375, 0.3129], ["Si", 0.1223, 0.625, 0.3129], ["Ge", 0.3778, 0.875, 0.3129], ["Si", 0.6223, 0.125, 0.3129], ["Ge", 0.8778, 0.375, 0.3129], ["Si", 0.6223, 0.625, 0.3129], ["Ge", 0.8778, 0.875, 0.3129], ["Si", 0.0027, 0.0, 0.2682], ["Ge", 0.2472, 0.25, 0.2682], ["Si", 0.0027, 0.5, 0.2682], ["Ge", 0.2472, 0.75, 0.2682], ["Si", 0.5027, 0.0, 0.2682], ["Ge", 0.7472, 0.25, 0.2682], ["Si", 0.5027, 0.5, 0.2682], ["Ge", 0.7472, 0.75, 0.2682], ["Si", 0.1223, 0.375, 0.2235], ["Ge", 0.3778, 0.125, 0.2235], ["Si", 0.1223, 0.875, 0.2235], ["Ge", 0.3778, 0.625, 0.2235], ["Si", 0.6223, 0.375, 0.2235], ["Ge", 0.8778, 0.125, 0.2235], ["Si", 0.6223, 0.875, 0.2235], ["Ge", 0.8778, 0.625, 0.2235], ["Si", 0.0027, 0.25, 0.1788], ["Ge", 0.2472, 0.0, 0.1788], ["Si", 0.0027, 0.75, 0.1788], ["Ge", 0.2472, 0.5, 0.1788], ["Si", 0.5027, 0.25, 0.1788], ["Ge", 0.7472, 0.0, 0.1788], ["Si", 0.5027, 0.75, 0.1788], ["Ge", 0.7472, 0.5, 0.1788], ["Si", 0.1223, 0.125, 0.1341], ["Ge", 0.3778, 0.375, 0.1341], ["Si", 0.1223, 0.625, 0.1341], ["Ge", 0.3778, 0.875, 0.1341], ["Si", 0.6223, 0.125, 0.1341], ["Ge", 0.8778, 0.375, 0.1341], ["Si", 0.6223, 0.625, 0.1341], ["Ge", 0.8778, 0.875, 0.1341], ["Si", 0.0043, 0.9903, 0.0846], ["Ge", 0.2471, 0.2513, 0.0904], ["Si", 0.9908, 0.5119, 0.0915], ["Ge", 0.2468, 0.7445, 0.0877], ["Si", 0.504, 0.0043, 0.0896], ["Ge", 0.7473, 0.2467, 0.0846], ["Si", 0.509, 0.4925, 0.0865], ["Ge", 0.7474, 0.7457, 0.0893], ["Si", 0.1135, 0.3813, 0.0526], ["Ge", 0.3866, 0.1344, 0.0462], ["Si", 0.1128, 0.8542, 0.0343], ["Ge", 0.389, 0.6287, 0.0423], ["Si", 0.6258, 0.3687, 0.0358], ["Ge", 0.888, 0.1244, 0.0358], ["Si", 0.623, 0.8777, 0.047], ["Ge", 0.8995, 0.6515, 0.042], ["Si", 0.9941, 0.2868, 0.9983], ["Ge", 0.2615, 0.9936, 0.0075], ["Si", 0.0899, 0.7213, 0.9689], ["Ge", 0.2382, 0.5008, 0.0098], ["Si", 0.5194, 0.2088, 0.9886], ["Ge", 0.7403, 0.9995, 0.9964], ["Si", 0.4783, 0.7904, 0.0015], ["Ge", 0.7846, 0.4928, 0.0023], ["O", 0.158, 0.9114, 0.5787], ["O", 0.5767, 0.2292, 0.8381], ["Hf", 0.9966, 0.2941, 0.6301], ["Hf", 0.0378, 0.5642, 0.7576], ["O", 0.408, 0.6593, 0.5935], ["O", 0.2885, 0.5459, 0.861], ["Hf", 0.7635, 0.5814, 0.6151], ["O", 0.0337, 0.931, 0.9334], ["O", 0.8939, 0.3773, 0.9753], ["O", 0.5424, 0.516, 0.8932], ["O", 0.9867, 0.6983, 0.9298], ["O", 0.9357, 0.9537, 0.7472], ["Hf", 0.4261, 0.5014, 0.6273], ["Hf", 0.9003, 0.8577, 0.9018], ["O", 0.4318, 0.4546, 0.7942], ["O", 0.8312, 0.2132, 0.8957], ["O", 0.2582, 0.3076, 0.5015], ["O", 0.3793, 0.8866, 0.4652], ["Hf", 0.0574, 0.0519, 0.7041], ["O", 0.1443, 0.3654, 0.7691], ["Hf", 0.7097, 0.5678, 0.8927], ["O", 0.9091, 0.4262, 0.7663], ["O", 0.0452, 0.6387, 0.6902], ["O", 0.2244, 0.7484, 0.5077], ["Hf", 0.4606, 0.584, 0.8435], ["O", 0.7362, 0.0721, 0.671], ["Hf", 0.5365, 0.2699, 0.7761], ["O", 0.1107, 0.6524, 0.5722], ["O", 0.9977, 0.8889, 0.6674], ["O", 0.1049, 0.3905, 0.6735], ["Hf", 0.8895, 0.7833, 0.7109], ["O", 0.9327, 0.8002, 0.5675], ["Hf", 0.4475, 0.1332, 0.8716], ["Hf", 0.1975, 0.931, 0.9063], ["O", 0.2073, 0.9384, 0.7076], ["O", 0.3741, 0.2356, 0.7486], ["O", 0.8267, 0.2606, 0.6156], ["O", 0.2928, 0.2659, 0.8745], ["Hf", 0.6081, 0.3474, 0.5413], ["O", 0.5201, 0.4368, 0.494], ["O", 0.8508, 0.4687, 0.8774], ["Hf", 0.5472, 0.7806, 0.6068], ["O", 0.8627, 0.6458, 0.752], ["O", 0.0312, 0.2955, 0.8412], ["O", 0.927, 0.181, 0.7186], ["O", 0.1286, 0.0044, 0.8549], ["Hf", 0.9769, 0.2567, 0.7782], ["Hf", 0.2613, 0.7668, 0.5785], ["O", 0.552, 0.8539, 0.6615], ["O", 0.5947, 0.6366, 0.7374], ["O", 0.0358, 0.1093, 0.639], ["O", 0.7054, 0.4629, 0.5704], ["O", 0.3844, 0.7244, 0.7053], ["O", 0.4468, 0.9334, 0.7541], ["O", 0.3846, 0.0712, 0.8147], ["O", 0.8795, 0.3971, 0.4641], ["O", 0.4088, 0.703, 0.7919], ["Hf", 0.2559, 0.2561, 0.9384], ["O", 0.4486, 0.3802, 0.5807], ["O", 0.8535, 0.9741, 0.8541], ["O", 0.0719, 0.256, 0.9539], ["O", 0.1215, 0.5855, 0.9841], ["Hf", 0.2998, 0.0565, 0.7537], ["O", 0.2314, 0.9039, 0.787], ["O", 0.2246, 0.5731, 0.7368], ["O", 0.106, 0.0969, 0.7714], ["O", 0.0079, 0.7845, 0.8511], ["Hf", 0.7349, 0.1142, 0.6114], ["Hf", 0.3754, 0.8693, 0.8241], ["O", 0.2957, 0.3939, 0.9727], ["O", 0.7699, 0.8086, 0.4907], ["O", 0.5904, 0.5879, 0.6367], ["Hf", 0.0109, 0.9501, 0.6073], ["O", 0.2006, 0.7554, 0.9348], ["O", 0.7405, 0.7499, 0.8898], ["O", 0.814, 0.7042, 0.6606], ["O", 0.2122, 0.7222, 0.6417], ["O", 0.6204, 0.1298, 0.7538], ["O", 0.3731, 0.8881, 0.9899], ["O", 0.1015, 0.2952, 0.5818], ["O", 0.4445, 0.2105, 0.9403], ["O", 0.5045, 0.7677, 0.8612], ["O", 0.1261, 0.1127, 0.47], ["O", 0.8297, 0.1624, 0.7959], ["O", 0.7039, 0.7252, 0.5784], ["Hf", 0.4106, 0.575, 0.7434], ["O", 0.6287, 0.6255, 0.462], ["Hf", 0.0434, 0.7379, 0.5183], ["O", 0.0097, 0.9043, 0.4895], ["O", 0.7101, 0.2541, 0.5006], ["Hf", 0.5483, 0.8148, 0.7224], ["Hf", 0.7775, 0.8655, 0.5496], ["O", 0.7286, 0.5535, 0.9552], ["Hf", 0.1, 0.5634, 0.6323], ["O", 0.1093, 0.455, 0.8959], ["Hf", 0.0567, 0.9202, 0.8046], ["Hf", 0.1877, 0.4002, 0.84], ["Hf", 0.1998, 0.7542, 0.7065], ["Hf", 0.1312, 0.6571, 0.8757], ["O", 0.6201, 0.106, 0.9801], ["O", 0.5911, 0.1801, 0.5766], ["O", 0.3866, 0.4469, 0.6906], ["O", 0.0925, 0.5614, 0.8187], ["Hf", 0.2729, 0.3125, 0.5633], ["O", 0.4118, 0.8837, 0.578], ["O", 0.6605, 0.5725, 0.8237], ["O", 0.5171, 0.045, 0.4961], ["O", 0.2459, 0.7871, 0.8582], ["O", 0.8583, 0.0179, 0.5795], ["O", 0.6456, 0.3843, 0.7498], ["O", 0.2364, 0.0714, 0.9541], ["Hf", 0.9515, 0.3495, 0.9007], ["Hf", 0.2434, 0.3403, 0.7152], ["O", 0.2046, 0.171, 0.7024], ["O", 0.9365, 0.4911, 0.6216], ["Hf", 0.727, 0.5315, 0.7684], ["O", 0.7238, 0.8787, 0.7303], ["O", 0.0622, 0.7607, 0.7563], ["Hf", 0.4767, 0.047, 0.5574], ["O", 0.0105, 0.5917, 0.4845], ["O", 0.7602, 0.9226, 0.9449], ["O", 0.6323, 0.948, 0.5807], ["O", 0.605, 0.0253, 0.8789], ["O", 0.3822, 0.9666, 0.8876], ["Hf", 0.7731, 0.0628, 0.7334], ["O", 0.3398, 0.1506, 0.5711], ["Hf", 0.7521, 0.1189, 0.8536], ["O", 0.2533, 0.4704, 0.6092], ["O", 0.5424, 0.7649, 0.9556], ["Hf", 0.6007, 0.8553, 0.9053]]}, "structure_after_r2scan": {"lattice_angstrom": [[11.106, 0.0, 0.0], [0.0, 11.106, 0.0], [0.0, 0.0, 31.053]], "sites_fractional": [["Si", 0.0389, 0.0024, 0.453], ["Ge", 0.2176, 0.2406, 0.452], ["Si", 0.9706, 0.499, 0.4468], ["Ge", 0.2724, 0.7721, 0.4504], ["Si", 0.4742, 0.9864, 0.4494], ["Ge", 0.7734, 0.2817, 0.4499], ["Si", 0.5416, 0.5125, 0.4515], ["Ge", 0.7255, 0.7406, 0.4413], ["Si", 0.1114, 0.3804, 0.4059], ["Ge", 0.3752, 0.1364, 0.4073], ["Si", 0.1309, 0.8769, 0.4021], ["Ge", 0.3837, 0.615, 0.4101], ["Si", 0.6303, 0.3782, 0.4019], ["Ge", 0.8848, 0.1183, 0.4118], ["Si", 0.6105, 0.8833, 0.4024], ["Ge", 0.8747, 0.6319, 0.3992], ["Si", 0.9992, 0.247, 0.3604], ["Ge", 0.2536, 0.0064, 0.3583], ["Si", 0.0062, 0.7537, 0.3574], ["Ge", 0.2469, 0.4994, 0.3612], ["Si", 0.5037, 0.2521, 0.3593], ["Ge", 0.7496, 0.0043, 0.3607], ["Si", 0.4974, 0.7467, 0.3594], ["Ge", 0.7481, 0.5025, 0.3557], ["Si", 0.1223, 0.125, 0.3129], ["Ge", 0.3778, 0.375, 0.3129], ["Si", 0.1223, 0.625, 0.3129], ["Ge", 0.3778, 0.875, 0.3129], ["Si", 0.6223, 0.125, 0.3129], ["Ge", 0.8778, 0.375, 0.3129], ["Si", 0.6223, 0.625, 0.3129], ["Ge", 0.8778, 0.875, 0.3129], ["Si", 0.0027, 0.0, 0.2682], ["Ge", 0.2472, 0.25, 0.2682], ["Si", 0.0027, 0.5, 0.2682], ["Ge", 0.2472, 0.75, 0.2682], ["Si", 0.5027, 0.0, 0.2682], ["Ge", 0.7472, 0.25, 0.2682], ["Si", 0.5027, 0.5, 0.2682], ["Ge", 0.7472, 0.75, 0.2682], ["Si", 0.1223, 0.375, 0.2235], ["Ge", 0.3778, 0.125, 0.2235], ["Si", 0.1223, 0.875, 0.2235], ["Ge", 0.3778, 0.625, 0.2235], ["Si", 0.6223, 0.375, 0.2235], ["Ge", 0.8778, 0.125, 0.2235], ["Si", 0.6223, 0.875, 0.2235], ["Ge", 0.8778, 0.625, 0.2235], ["Si", 0.0027, 0.25, 0.1788], ["Ge", 0.2472, 0.0, 0.1788], ["Si", 0.0027, 0.75, 0.1788], ["Ge", 0.2472, 0.5, 0.1788], ["Si", 0.5027, 0.25, 0.1788], ["Ge", 0.7472, 0.0, 0.1788], ["Si", 0.5027, 0.75, 0.1788], ["Ge", 0.7472, 0.5, 0.1788], ["Si", 0.1223, 0.125, 0.1341], ["Ge", 0.3778, 0.375, 0.1341], ["Si", 0.1223, 0.625, 0.1341], ["Ge", 0.3778, 0.875, 0.1341], ["Si", 0.6223, 0.125, 0.1341], ["Ge", 0.8778, 0.375, 0.1341], ["Si", 0.6223, 0.625, 0.1341], ["Ge", 0.8778, 0.875, 0.1341], ["Si", 0.0027, 0.9928, 0.0839], ["Ge", 0.248, 0.2492, 0.0905], ["Si", 0.9945, 0.5084, 0.0914], ["Ge", 0.2461, 0.748, 0.0865], ["Si", 0.5043, 0.0032, 0.0901], ["Ge", 0.7485, 0.2444, 0.0852], ["Si", 0.5088, 0.4953, 0.0857], ["Ge", 0.7505, 0.743, 0.0883], ["Si", 0.1141, 0.3763, 0.0517], ["Ge", 0.3878, 0.1365, 0.045], ["Si", 0.111, 0.8541, 0.0349], ["Ge", 0.389, 0.6299, 0.0418], ["Si", 0.6245, 0.3648, 0.0356], ["Ge", 0.8879, 0.1252, 0.0362], ["Si", 0.6238, 0.8759, 0.0466], ["Ge", 0.9018, 0.6452, 0.0407], ["Si", 0.9954, 0.2853, 0.9972], ["Ge", 0.263, 0.9948, 0.0077], ["Si", 0.0861, 0.7212, 0.9699], ["Ge", 0.239, 0.5002, 0.0099], ["Si", 0.5228, 0.2089, 0.9886], ["Ge", 0.7379, 0.0011, 0.9961], ["Si", 0.4783, 0.7924, 0.0004], ["Ge", 0.7853, 0.4877, 0.0031], ["O", 0.1593, 0.9113, 0.5795], ["O", 0.5864, 0.2309, 0.8379], ["Hf", 0.9978, 0.2949, 0.6332], ["Hf", 0.0432, 0.5713, 0.7589], ["O", 0.4133, 0.663, 0.5935], ["O", 0.2954, 0.5483, 0.8612], ["Hf", 0.7666, 0.5869, 0.6171], ["O", 0.0362, 0.9371, 0.9339], ["O", 0.8957, 0.3774, 0.9744], ["O", 0.5456, 0.5224, 0.8948], ["O", 0.9822, 0.7006, 0.9319], ["O", 0.9413, 0.9604, 0.7465], ["Hf", 0.4302, 0.5058, 0.6268], ["Hf", 0.906, 0.86, 0.9026], ["O", 0.4382, 0.4559, 0.7932], ["O", 0.84, 0.2134, 0.8949], ["O", 0.2544, 0.3142, 0.5017], ["O", 0.3782, 0.8853, 0.465], ["Hf", 0.063, 0.0549, 0.7035], ["O", 0.1522, 0.3668, 0.7712], ["Hf", 0.7141, 0.5742, 0.8947], ["O", 0.9136, 0.4311, 0.7661], ["O", 0.0477, 0.6446, 0.6911], ["O", 0.2234, 0.7505, 0.5077], ["Hf", 0.4675, 0.5845, 0.8436], ["O", 0.7464, 0.0718, 0.6702], ["Hf", 0.5422, 0.2726, 0.7763], ["O", 0.115, 0.6515, 0.5724], ["O", 0.0057, 0.8909, 0.6687], ["O", 0.1105, 0.398, 0.6739], ["Hf", 0.8951, 0.7877, 0.7125], ["O", 0.9352, 0.8009, 0.5702], ["Hf", 0.4559, 0.1354, 0.8712], ["Hf", 0.2038, 0.9324, 0.9075], ["O", 0.2173, 0.946, 0.7079], ["O", 0.3791, 0.2391, 0.7487], ["O", 0.8311, 0.2623, 0.6148], ["O", 0.2973, 0.2685, 0.8751], ["Hf", 0.6096, 0.3529, 0.5429], ["O", 0.5181, 0.4407, 0.4962], ["O", 0.8504, 0.4713, 0.8789], ["Hf", 0.5497, 0.7834, 0.6078], ["O", 0.8678, 0.6526, 0.7546], ["O", 0.0338, 0.2999, 0.8419], ["O", 0.9361, 0.1903, 0.717], ["O", 0.1335, 0.0081, 0.857], ["Hf", 0.9835, 0.2644, 0.778], ["Hf", 0.2637, 0.7664, 0.5793], ["O", 0.5519, 0.8619, 0.6623], ["O", 0.5977, 0.6426, 0.7386], ["O", 0.0337, 0.1102, 0.6395], ["O", 0.7084, 0.4651, 0.5728], ["O", 0.3865, 0.7305, 0.7068], ["O", 0.4495, 0.9311, 0.7575], ["O", 0.3889, 0.0802, 0.8154], ["O", 0.8782, 0.3996, 0.4657], ["O", 0.4066, 0.7014, 0.7926], ["Hf", 0.2601, 0.2551, 0.9382], ["O", 0.4518, 0.3823, 0.582], ["O", 0.8688, 0.9742, 0.8514], ["O", 0.0743, 0.2585, 0.9526], ["O", 0.1214, 0.5853, 0.9847], ["Hf", 0.2994, 0.0621, 0.7552], ["O", 0.2334, 0.9087, 0.7883], ["O", 0.2278, 0.5755, 0.7374], ["O", 0.1119, 0.1017, 0.772], ["O", 0.0187, 0.7874, 0.8528], ["Hf", 0.7392, 0.117, 0.6104], ["Hf", 0.3823, 0.8698, 0.824], ["O", 0.2964, 0.396, 0.9711], ["O", 0.7769, 0.8079, 0.4906], ["O", 0.5931, 0.5965, 0.6383], ["Hf", 0.0113, 0.9489, 0.6078], ["O", 0.1968, 0.7569, 0.9359], ["O", 0.7438, 0.7552, 0.89], ["O", 0.8148, 0.7081, 0.6627], ["O", 0.2149, 0.7241, 0.642], ["O", 0.6247, 0.1306, 0.7526], ["O", 0.3737, 0.8891, 0.9884], ["O", 0.1044, 0.2976, 0.5849], ["O", 0.4494, 0.2145, 0.9413], ["O", 0.5141, 0.7694, 0.859], ["O", 0.1263, 0.1123, 0.4693], ["O", 0.836, 0.1675, 0.7945], ["O", 0.7071, 0.725, 0.5786], ["Hf", 0.4144, 0.5797, 0.7435], ["O", 0.6301, 0.6251, 0.4632], ["Hf", 0.0436, 0.7378, 0.5194], ["O", 0.0097, 0.9051, 0.4914], ["O", 0.7077, 0.2588, 0.501], ["Hf", 0.5531, 0.8222, 0.7232], ["Hf", 0.7802, 0.8673, 0.5486], ["O", 0.7304, 0.5539, 0.9565], ["Hf", 0.1019, 0.5649, 0.6338], ["O", 0.1103, 0.4593, 0.8955], ["Hf", 0.0594, 0.9246, 0.8068], ["Hf", 0.1925, 0.4048, 0.8406], ["Hf", 0.2041, 0.7609, 0.7068], ["Hf", 0.1368, 0.6578, 0.8772], ["O", 0.6237, 0.1074, 0.9788], ["O", 0.5943, 0.1831, 0.5777], ["O", 0.392, 0.451, 0.69], ["O", 0.0951, 0.565, 0.8199], ["Hf", 0.2722, 0.3166, 0.564], ["O", 0.413, 0.8858, 0.5777], ["O", 0.6633, 0.5696, 0.8245], ["O", 0.5203, 0.0417, 0.4956], ["O", 0.2544, 0.79, 0.8605], ["O", 0.8619, 0.0192, 0.5774], ["O", 0.6517, 0.3881, 0.7496], ["O", 0.2439, 0.0714, 0.9537], ["Hf", 0.9552, 0.351, 0.901], ["Hf", 0.2479, 0.3466, 0.7158], ["O", 0.2063, 0.1778, 0.7021], ["O", 0.9365, 0.4952, 0.6228], ["Hf", 0.7298, 0.5373, 0.7685], ["O", 0.7298, 0.883, 0.7309], ["O", 0.0678, 0.7665, 0.7565], ["Hf", 0.4782, 0.0485, 0.5569], ["O", 0.0123, 0.5945, 0.4845], ["O", 0.7629, 0.93, 0.9441], ["O", 0.6351, 0.9477, 0.5796], ["O", 0.6144, 0.03, 0.877], ["O", 0.3928, 0.9676, 0.8879], ["Hf", 0.7794, 0.0685, 0.7329], ["O", 0.3422, 0.1555, 0.5689], ["Hf", 0.763, 0.1198, 0.8522], ["O", 0.2555, 0.4753, 0.6107], ["O", 0.5428, 0.7702, 0.9543], ["Hf", 0.6026, 0.861, 0.9048]]}, "definitions": "The barrier for holes is the channel's valence edge less the insulator's, and that for electrons is the insulator's conduction edge less the channel's. By our own rule, the glass's valence edge passes over one filled level for every 20 anions, which in oxides usually puts it 0.2 to 0.7 eV under the highest, and with nitrogen can put it further. Its conduction edge passes over up to as many empty levels that are spread over fewer than ten atoms.", "run_times": ["r²SCAN and HSE06 on the channel's crystal in our DFT code (8 atoms): 40 s on 16 vCPUs (AMD EPYC).", "melt, quench and vibrations of the glass with PET-MAD, 6 runs (99 atoms): 858 to 1,550 s each on 4 vCPUs (AMD EPYC, Intel Xeon).", "r²SCAN relaxation of the glass in our DFT code, 6 runs (99 atoms): 121 to 575 s each on 16 vCPUs (AMD EPYC, Intel Xeon).", "levels of the glass in our DFT code, once with HSE06 and twice with dielectric-dependent PBE0, 6 runs (99 atoms): 457 to 883 s each on 16 vCPUs (AMD EPYC, Intel Xeon).", "melt and quench of the insulator on the channel with PET-MAD, 4 runs (218 atoms): 812 to 1,100 s each on 16 vCPUs (AMD EPYC).", "r²SCAN dynamics of the stack in our DFT code, 156 runs (218 atoms): 630 to 4,223 s each on 16 vCPUs (AMD EPYC, Intel Xeon).", "r²SCAN relaxation of the stack in our DFT code, 8 runs (218 atoms): 183 to 435 s each on 16 vCPUs (AMD EPYC, Intel Xeon)."]}